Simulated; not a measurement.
{"formula": "Pr2MgGe2", "space_group": "P4/mbm", "property": "band gap", "method": {"name": "HSE06, without phonons or spin–orbit coupling", "program": "our DFT code", "known_error": "In our tests HSE06 closed several narrow gaps, of up to 0.3 eV, and an optical one of 0.75 eV. A zero can also be false where the real crystal has a lower symmetry."}, "notes": ["The remaining notes are on the crystal's structure and ground state.", "Pr is calculated as trivalent, with its 4f electrons held in the core, so their moment and levels are left out. Its PAW file is pslibrary's, regenerated with an added f projector that was set by agreement with VASP."], "structure": {"cell": {"a": 7.517, "c": 4.433}, "sites": [["Pr", "4g", 0.1793, 0.6793, 0], ["Mg", "2b", 0, 0, 0.5], ["Ge", "4h", 0.3809, 0.8809, 0.5]], "relaxed_in": "r²SCAN", "starting_structure": "a measured one from the Crystallography Open Database"}, "values": {"band_gap_eV": 0.0}, "ground_state": {"method": "r²SCAN", "program": "our DFT code", "energy_above_hull_meV_per_atom": 0, "band_gap_eV": 0.0, "magnetic_order_without_4f_moments": "none"}, "run_times": {"this_property": ["Our DFT code, HSE06 single point with band energies (10 atoms, 54 k-points, bands at 6 k-points): 2.2 min on 16 vCPUs (AMD EPYC)."]}}